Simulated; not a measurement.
{"fragment": "H", "formula": "H", "covered_by": "B*, 4 in the cell, or 3.7 a nm²", "face": "Ir(211)", "about": "Part of a network of reactions for the thermal atomic layer deposition of Ir on itself. The slab was cut from the crystal at rev-vdW-DF2's lattice (a = 3.859 Å), and is 8.5 Å thick, with its lowest 50% of atoms held. It has (111) terraces three atoms wide, between (100) steps. In rev-vdW-DF2's tests of this slab with Cl, CO and an adatom, a finer k-mesh than the energies' moved an energy of adsorption by up to 0.008 eV (0.4%), a wider cell (where the site was the same) by 0.009 eV (0.5%), and more held layers by 0.02 eV (1.2%), where the percentages are of those energies' mean size.", "method": "Plane-wave PAW DFT in our DFT code. rev-vdW-DF2 made the structures and vibrations, from starts that learned potentials proposed, and r²SCAN+rVV10, optB88-vdW and RPBE are single points on those structures. optB88-vdW is close kin to rev-vdW-DF2, so their agreement shows little. RPBE has no dispersion, so it binds large fragments too weakly, to the slab and to each other. A star marks what is adsorbed. Energies are electronic, with no zero-point energy unless they say so. PET-MAD ran with D3 dispersion. The slab is Ir72, with its lowest 36 atoms held, in a cell of 1.09 nm² by 22.5 Å, with a dipole correction. Its k-mesh is 2×2 shifted for structures and 3×3 shifted for energies, which are extrapolated from a Gaussian smearing of 0.2 eV. Each energy had a search for lower electronic states. rev-vdW-DF2's also tested for a magnet, and the other methods have spin only where it found one. In a bond or a structure the slab's atoms are marked (s) and the layer's (l), and z is from the slab's highest atom under the layer alone. Atoms count as bonded within 1.22 times the sum of their covalent radii plus 0.1 Å, and hollows of different stacking aren't told apart. Wavenumbers are with the slab held still, so by the reduced mass the stretch of a bond to one of its atoms is too low, by up to about half where that atom is much the lighter. The layer is held still too, so the stretch of a heavy atom's bond to one of its light atoms can be several times too low. The layer serves as the surface. Its atoms stay near their places in the lowest arrangement found in which all touch the slab, and none of the slab's moves by over about 1.8 Å. Each energy is taken against that layer alone. Whatever the equation names is added to the whole layer. Whether such a layer would form, or last at a process's temperature, isn't tested here.", "the_layer_alone_in_rev-vdW-DF2": {"copies_by_their_bonds": {"B to 4 Ir": 4}}, "known_errors": ["Against 9 binding energies of H, O and small molecules on Ru, Rh and Ir, derived from measurements, the mean absolute error was 0.33 eV (29% of the mean size) in rev-vdW-DF2, 0.49 (43%) in r²SCAN+rVV10, 0.33 (29%) in optB88-vdW and 0.29 (25%) in RPBE. In rev-vdW-DF2, all of them were too strong. RPBE's error is mostly that of NH₃ and two alkanes, which it binds too weakly or not at all. In rev-vdW-DF2, 7 differences between them of over 0.2 eV (0.61 on average) were 25% off, and 100% had the right sign. So rev-vdW-DF2 missed our pass mark (0.2 eV and 25%, with differences under 50% off and 85% right in sign). Trends between faces are barely tested. No measured case had a halogen, a precursor or a large ligand, or was on Mo or a compound.", "That check is of clean faces. Among spectators only two values were checked, water's binding among O on Ru and CO's barrier to burning among O on Rh (with 0.44 of a layer, against the measured 0.5), and the mean absolute error was 0.18 eV (20% of the mean size) in rev-vdW-DF2, 0.33 (37%) in r²SCAN+rVV10, 0.18 (21%) in optB88-vdW and 0.27 (30%) in RPBE. These are too few for a pass.", "A lower arrangement may exist. A fragment that is no step's reactant has seldom had such a start.", "Of 161 random states and tops on covered faces, a search twice as long from another seed found one lower by over 0.1 eV for 29 (18%), by 1.12 eV at most, and only a higher one for 25. It found one for 1 of the 2 that had none.", "In 14 random cases with no spin in the narrower cells, VASP's r²SCAN+rVV10 gave the saddles' heights over their two ends within 0.008 eV of this program's on average (1.0% of their mean size), and 0.04 eV at worst."], "search": "The learned potential PET-MAD relaxed 32 starts. Another learned potential relaxed the lowest again, with more starts. DFT relaxed 5 of the proposed structures.", "reaction": "0.5 H2(g) → H*", "its_energy_eV": {"covered": {"rev-vdW-DF2": -0.71, "r²SCAN+rVV10": -0.84, "optB88-vdW": -0.65, "RPBE": -0.58, "range": "0.26 eV, 37% of their mean size (0.19 eV without RPBE)", "signs": "agree"}, "clean": {"rev-vdW-DF2": -0.77, "r²SCAN+rVV10": -0.91, "optB88-vdW": -0.71, "RPBE": -0.65}}, "rise_from_the_clean_face_eV": {"rev-vdW-DF2": 0.06, "r²SCAN+rVV10": 0.07, "optB88-vdW": 0.07, "RPBE": 0.06, "range": "0.01 eV, of values near zero (0.01 eV without RPBE)", "signs": "agree"}, "in_rev-vdW-DF2": {"bonded": "H to 2 Ir", "bonded_on_the_clean_face": "H to 2 Ir", "bonds_to_the_slab_Å": {"H1–Ir(s)": [1.79, 1.79]}, "bader_charge_e": -0.14, "work_function_eV": {"the_layer_alone": 5.62, "with_it": 5.62}, "wavenumbers_cm-1": "455 935 1428", "structure_Å": "H1 0.00 0.00 1.12; Ir(s) 0.79 -1.14 -0.01; Ir(s) -1.28 0.55 -0.01"}, "run_times": ["a search for a fragment's layers with the learned potential PET-MAD (98 atoms): 4,020 s on 16 vCPUs (AMD EPYC).", "anneals by molecular dynamics, and relaxations with a learned potential, and not DFT (76 atoms): 84 s on one shared H100.", "relaxations with a learned potential, and not DFT, 2 runs (76 to 77 atoms): 1 to 5 s each on one shared H100.", "rev-vdW-DF2 relaxation of a slab in our DFT code, 9 runs (76 to 77 atoms): 69 to 347 s each on 16 vCPUs (AMD EPYC, Intel Xeon).", "rev-vdW-DF2 single point on a slab in our DFT code, with a search for lower electronic states, 4 runs (76 to 77 atoms): 69 to 550 s each on 16 vCPUs (AMD EPYC, Intel Xeon).", "a search for a fragment's poses with the learned potential PET-MAD (77 atoms): 73 s on 16 vCPUs (AMD EPYC).", "r²SCAN+rVV10 single point on a slab in our DFT code, with a search for lower electronic states, 2 runs (76 to 77 atoms): 198 to 232 s each on 16 vCPUs (Intel Xeon).", "optB88-vdW single point on a slab in our DFT code, with a search for lower electronic states, 2 runs (76 to 77 atoms): 39 to 58 s each on 16 vCPUs (AMD EPYC, Intel Xeon).", "RPBE single point on a slab in our DFT code, with a search for lower electronic states, 2 runs (76 to 77 atoms): 43 to 109 s each on 16 vCPUs (AMD EPYC, Intel Xeon).", "rev-vdW-DF2 force constants of an adsorbate by finite differences in our DFT code (77 atoms): 236 s on 16 vCPUs (Intel Xeon)."]}